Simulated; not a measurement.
{"formula": "RbCuCl4", "space_group": "P2_1/c", "property": "effective masses", "method": {"name": "r²SCAN+rVV10 without spin–orbit coupling or phonons, as the bare bands' conductivity masses, averaged over each edge's carriers at 300 K", "program": "The DFT code and BoltzTraP2 26.3.1"}, "notes": ["A carrier's mass is the harmonic mean over directions.", "The distance to the next band is the least at one k-point, among the states within 0.1 eV of the edge.", "Coordinates of k are in the reciprocal axes of the conventional cell."], "caution": "Some of these results are doubtful; see the notes after them.", "structure": {"cell": {"a": 6.847, "b": 5.776, "c": 9.39, "beta": 120.58}, "sites": [["Rb", "2a", 0, 0, 0], ["Cu", "2d", 0.5, 0, 0.5], ["Cl", "4e", 0.1372, 0.0131, 0.3916], ["Cl", "4e", 0.4592, 0.7171, 0.334]], "relaxed_in": "r²SCAN+rVV10", "starting_structure": "a calculated one from the Alexandria database"}, "values": {"electron_mass_mₑ": 6.7, "electron_masses_by_direction_mₑ": {"at 2° from the normal to the bc plane": 3.2, "along b": 14, "at 2° from c": 17}, "electron_density_of_states_mass_mₑ": 9.2, "effective_density_of_conduction_states_at_300_K_per_cm3": 7e+20, "conduction_bottom_at": "Γ", "distance_to_the_next_conduction_band_eV": 0.0, "hole_mass_mₑ": 7.6, "hole_masses_by_direction_mₑ": {"along a": 4.6, "normal to the ab plane": 10, "along b": 12}, "hole_density_of_states_mass_mₑ": 7.1, "effective_density_of_valence_states_at_300_K_per_cm3": 4.8e+20, "valence_top_at": "zone-boundary point k = (0.5, 0, 0)", "distance_to_the_next_valence_band_eV": 0.0}, "ground_state": {"method": "r²SCAN+rVV10", "program": "dft", "energy_above_hull_meV_per_atom": 35, "magnetic_order": "none"}, "notes_on_the_results": {"notes": ["The gap of these bands, 0.95 eV, is well under HSE06's with spin–orbit coupling, 1.90, but HSE06 can overstate the gaps of such compounds, so either may be the nearer.", "The remaining notes are on the crystal's structure and ground state.", "At its size, the gap in r²SCAN+rVV10 is typically 20 to 40% too narrow, by our tests, and can be under half the real one."], "on_the_method": {"known_error": "We have no test on bands as narrow as its electrons' and holes', whose masses depend strongly on the functional, and whose real carriers often hop as small polarons."}}, "run_times": {"this_property": ["r²SCAN+rVV10 single point with band energies, 5 runs (12 atoms, 72 k-points): from 9 s (bands at 53 k-points) to 26 s (bands at 320 k-points) on 16 vCPUs (Intel Xeon), summing to 89 s.", "BoltzTraP2, band interpolation and Boltzmann transport (12 atoms, 8 bands, 427 irreducible k-points): 5 s on 4 vCPUs (Intel Xeon).", "Together these used 24 vCPU-minutes."]}}